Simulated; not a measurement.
{"formula": "Sr5CrN5", "space_group": "C2/m", "property": "spin–orbit splittings at the band edges", "method": {"name": "r²SCAN with spin–orbit coupling", "program": "dft", "known_error": "In our tests on 11 semiconductors with no atom heavier than tellurium, r²SCAN's split-off energies were typically 5% under the measured ones (in Carrier and Wei, arXiv:cond-mat/0403409), while its gaps are usually too narrow, and its spin splittings have had only one test against measurement (Sakano et al., arXiv:1205.3005)."}, "notes": ["The bands, and so the gap, were made self-consistent with spin–orbit coupling, with no atom moved.", "The crystal has an inversion, which with time reversal keeps every level twofold, so no band's spins are split.", "Coordinates of k are in the reciprocal axes of the conventional cell."], "caution": "The crystal's structure or ground state is in some doubt; see the notes after the results.", "values": {"r²SCAN_gap_without_the_coupling_eV": 0.35, "r²SCAN_gap_with_the_coupling_eV": 0.35, "valence_top_at": "zone-boundary point k = (0.5, 0.5, −0.5)", "conduction_bottom_at": "near k = (0, 0.65, 0)", "valence_spin_splitting_meV": 0, "valence_spin_splitting_coefficient_α_eV_Å": 0, "conduction_spin_splitting_meV": 0, "conduction_spin_splitting_coefficient_α_eV_Å": 0}, "structure": {"cell": {"a": 10.031, "b": 11.181, "c": 8.948, "beta": 110.74}, "sites": [["Sr", "4i", 0.0748, 0, 0.1969], ["Sr", "4i", 0.337, 0, 0.0097], ["Sr", "4i", 0.3901, 0, 0.6137], ["Sr", "8j", 0.1728, 0.2687, 0.7586], ["Cr", "4g", 0, 0.243, 0], ["N", "4i", 0.3423, 0, 0.3147], ["N", "8j", 0.0663, 0.3333, 0.1691], ["N", "8j", 0.1326, 0.1495, 0.9855]], "relaxed_in": "r²SCAN", "starting_structure": "a guess, made by putting other elements into another crystal's structure, and relaxing or resizing it with learned potentials"}, "ground_state": {"method": "r²SCAN", "program": "dft", "energy_above_hull_meV_per_atom": 2, "magnetic_order": "none"}, "notes_on_the_results": {"notes": ["Without the coupling, neither edge is a threefold level that lies clear of the other bands, so no split-off energy is given.", "The remaining notes are on the crystal's structure and ground state.", "In r²SCAN, a gap as narrow as this crystal's is often half the real one, or less."]}, "run_times": {"this_property": ["r²SCAN+SOC single point with band energies (22 atoms, 36 k-points, with a search for the band edges over many further k-points): 24 s on 16 vCPUs (AMD EPYC)."]}}